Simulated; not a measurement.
{"formula": "Zn4BeS5", "space_group": "I-4m2", "property": "point defect", "of": {"defect": "Li on Be's site"}, "method": {"name": "HSE06 supercell at one k-point, with the atoms held where r²SCAN left them after a search in PBEsol, and corrected for its size", "program": "VASP 6.6.1, with our DFT code for the band gap and the permittivities, and pydefect 0.10.1 for the correction", "known_error": "Only two deep acceptors' levels were checked, which were 0.06 and 0.13 eV deeper than measured; it binds localised holes less deeply than our study in r²SCAN, by up to 2 eV in the widest gaps."}, "notes": ["Charges from +1 to −1 were calculated, in a supercell of 90 atoms whose images lie 11.2 Å apart. There, at one mean-value k-point, away from Γ, VASP relaxed nine defect structures with PBEsol, and then, with r²SCAN, the best at each charge that the defect held. A relaxation stops, often at its first step in the second functional, once it is predicted to gain under 4 meV more in the first or 8 meV in the second, and that gain is counted. One that runs out of steps may have up to 50 meV left. The size correction (after Kumagai and Oba) uses a static permittivity of 8.2 to 8.5 by axis.", "Only the nearest neighbours are listed, so longer bonds may be left out.", "The remaining notes are on the crystal's structure and ground state.", "The gap in r²SCAN is typically 20 to 30% too narrow, by our tests."], "caution": "Some of these results are doubtful; see the notes after them.", "structure": {"cell": {"a": 3.726, "c": 26.625}, "sites": [["Zn", "4e", 0, 0, 0.1981], ["Zn", "4e", 0, 0, 0.4057], ["Be", "2a", 0, 0, 0], ["S", "2c", 0, 0.5, 0.25], ["S", "4f", 0, 0.5, 0.042], ["S", "4f", 0, 0.5, 0.6462]], "relaxed_in": "r²SCAN", "starting_structure": "a calculated one, made by putting other elements into a structure from the Materials Project or the Crystallography Open Database and relaxing it with the learned potential PET-OMat"}, "values": {"host_band_gap_eV": 3.75, "stable_charges": [0, -1], "further_charges_may_be_stable": true, "transition_levels": [{"charges": "0/-1", "above_valence_band_eV": 0.14, "below_conduction_band_eV": 3.61, "kind": "shallow acceptor"}]}, "ground_state": {"method": "r²SCAN", "program": "our DFT code", "energy_above_hull_meV_per_atom": 22, "magnetic_order": "none"}, "notes_on_the_results": {"notes": ["VASP then ran HSE06 on three of the defect's structures and on the perfect cell, with the atoms held. Those are the states that were stable in r²SCAN or might become so, and the hybrid hasn't tested any other charge. The valence-band top is the perfect cell's highest level, moved by r²SCAN's step from its k-point to the true top, and the gap of 3.8 eV is HSE06's by our DFT code.", "As the Fermi level rises through the gap, the defect's charge goes from 0 to −1. (0/−1) is shallow: no deeper state of its hole was found, and a hydrogen-like model with a calculated band mass of 0.73 free-electron masses binds it by roughly 0.14 eV. No positive state was found to be stable in the gap (but no starting structure put a second hole into the first one's distortion).", "Counting from the valence-band top, the study from r²SCAN's energies, in the same gap, has (0/−1) at 0.23 eV. That study's energy at a charge of 0 isn't plain r²SCAN's, whose self-interaction tends to spread a carrier. The trapped hole's energy is taken from its orbital, as calculated in the same structure without that carrier.", "At a charge of −1, it has 4 S at 2.37 Å, where Be had 4 S at 2.17 Å.", "A shallow level's depth isn't the hybrid's own, since the model takes its mass and permittivity from the study in r²SCAN. HSE06 often makes so wide a gap too narrow, by a few tenths of an eV or, in the widest, by over 2 eV, so levels may lie further from one edge or both than is given, and one just inside the true gap may be missed."]}, "run_times": {"this_property": ["Our DFT code, r²SCAN single point (10 atoms, 49 k-points): 4 s on 4 vCPUs (Intel Xeon 6975P-C).", "Our DFT code, HSE06 single point with band energies (10 atoms, 25 k-points, bands at 3 k-points): 27 s on 16 vCPUs (AMD EPYC).", "Our DFT code, r²SCAN single point with band energies (10 atoms, 144 k-points, bands at 4 k-points): 11 s on 4 vCPUs (AMD EPYC).", "Our DFT code, r²SCAN DFPT Γ-point phonons, permittivity and Born charges with their ground state (10 atoms, 49 k-points, further k-points of its own for the field's response): 24 s on 16 vCPUs (AMD EPYC).", "pydefect, finite-size charge corrections, 16 runs: 2 to 4 s each on 4 vCPUs (AMD EPYC), summing to 46 s.", "Its runs, timed or not, include those on the perfect crystal, and the semilocal search for the defect's structures."]}}